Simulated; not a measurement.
{"material": "amorphous Si₆₅Al₃₀Y₅ oxynitride with 55% N", "family": "silicate glasses and oxynitrides", "design": {"base": "Si", "second": "Y", "second_percent": 5, "third": "Al", "third_percent": 30, "fourth": null, "fourth_percent": 0, "nitrogen": 55}, "nominal_atomic_percent": {"Al": 12.34, "N": 32.38, "O": 26.49, "Si": 26.73, "Y": 2.06}, "method": "One cell of this glass, which learned potentials quenched from the melt and DFT then relaxed. One cell's values scatter about the glass's. Springs kept the hot anions from pairing. So fast a quench leaves more disorder than a real glass has, and the composition may really crystallise or unmix. VASP then calculated the cells in r²SCAN+rVV10 at one k-point, without spin. A learned potential proposes how the ions follow a strain or a field, and directions in which it slides are pinned. That can leave one cell's modulus a fifth too high. The moduli are Voigt's averages, an upper bound. Neighbours are counted within 1.32 times the cation's usual distance to its three nearest anions, and their means are over the cations. The mean bond length averages each kind of bond's median. The formation energy is from the elements' crystals and molecules, with no correction. The electrons' responses are plain r²SCAN's. The spectrum is of independent electrons on a finer mesh, with the empty bands raised by HSE06's shift. Tauc's line is fitted where α is 30,000 to 200,000 per cm, and no gap is given where it ends well below the cells' lowest transitions. The index is at 633 nm, from ε∞ in a finite field, with that spectrum's dispersion.", "check_against_measurements": {"summary": "Against measurements on dense films and bulk glasses of oxides and oxynitrides, this method's mean error, and its root-mean-square error in a change, were: density 1% low and 5% (45 cases); Young's modulus 18% low and 21% (29 cases); index 1% high and 3% (34 cases); dielectric constant κ 3% low and 37% (76 cases); Tauc gap 13% low and 23% (31 cases, and 1 with no value). Over amorphous materials of all sorts, they were 1% high and 2% for 50 bond lengths, and 1% high and 13% for 53 coordination numbers. No formation energy or thermal conductivity was compared.", "properties": {"density": {"bar": "met", "least_change_taken_as_resolved": "12%"}, "Young's modulus": {"bar": "missed, with an error in a change of 21% (23% among films), against a bar of 11% and 64% for predicting no change", "least_change_taken_as_resolved": "26%"}, "refractive index": {"bar": "missed, with an error in a change of 4.1% among films, against a bar of 3.5% and 19% for predicting no change", "least_change_taken_as_resolved": "7%"}, "dielectric constant κ": {"bar": "missed, with an error in a change of 37% (45% among films), against a bar of 15% and 90% for predicting no change", "least_change_taken_as_resolved": "57%"}, "Tauc gap": {"bar": "missed, with an error in a change of 23%, against a bar of 9% and 39% for predicting no change", "least_change_taken_as_resolved": "26%"}, "mean bond length": {"bar": "missed, with an error in a change of 2.7% among films, against a bar of 2% and 22% for predicting no change", "least_change_taken_as_resolved": "4%"}, "mean coordination number": {"bar": "missed, with an error in a change of 13% (15% among films), against a bar of 10% and 69% for predicting no change", "least_change_taken_as_resolved": "17%"}}}, "atoms_in_the_cell": {"Al": 12, "N": 32, "O": 27, "Si": 27, "Y": 2}, "density_g_per_cm3": 2.942, "youngs_modulus_gpa": 160.195, "mean_coordination": 4.195, "mean_bond_length_angstrom": 1.796, "formation_energy_ev_per_atom": -1.957, "static_dielectric_constant": 7.548, "refractive_index": 1.827, "tauc_gap_ev": 4.815, "bulk_modulus_gpa": 105.223, "shear_modulus_gpa": 64.27, "electronic_dielectric_constant": 3.261, "hse06_gap_between_levels_at_gamma_ev": 4.602, "failures": [], "structure_from_the_learned_potential": {"cubic_cell_side_angstrom": 10.673, "positions_angstrom": {"Al": [[7.08, 1.814, 3.383], [1.921, 5.975, 3.818], [7.717, 10.052, 1.543], [7.561, 3.897, 4.753], [1.737, 1.147, 1.614], [9.541, 1.811, 0.269], [4.545, 4.687, 4.527], [8.55, 6.036, 7.488], [5.568, 8.501, 1.171], [2.444, 9.095, 10.569], [7.559, 6.601, 0.075], [2.905, 4.217, 1.687]], "N": [[3.955, 3.731, 3.098], [3.904, 9.11, 3.677], [8.437, 3.26, 0.234], [8.11, 5.723, 9.249], [9.651, 9.546, 5.38], [6.27, 2.218, 1.716], [1.569, 7.575, 2.918], [4.7, 1.345, 10.113], [1.774, 10.085, 4.284], [3.579, 6.298, 4.695], [2.642, 10.174, 8.93], [8.214, 3.362, 3.038], [4.005, 1.241, 4.772], [6.761, 5.139, 1.15], [6.538, 2.387, 5.089], [1.954, 9.988, 1.419], [4.958, 1.257, 7.578], [7.818, 0.18, 3.18], [3.738, 6.873, 8.713], [1.818, 7.228, 0.088], [1.123, 4.921, 5.065], [5.817, 7.137, 10.49], [0.272, 2.817, 6.882], [5.606, 8.846, 8.051], [1.385, 5.113, 2.137], [6.974, 9.99, 6.328], [9.944, 1.27, 9.234], [5.952, 7.595, 5.148], [7.71, 8.188, 1.295], [10.309, 1.101, 4.456], [7.068, 0.646, 8.862], [5.037, 7.157, 2.356]], "O": [[8.744, 3.452, 8.188], [6.254, 5.145, 4.129], [3.516, 9.822, 6.397], [9.71, 9.166, 2.81], [4.225, 8.904, 10.561], [3.862, 5.345, 0.563], [6.369, 3.433, 9.134], [8.315, 6.953, 3.716], [10.225, 5.562, 7.147], [1.677, 8.102, 7.154], [7.851, 7.571, 7.004], [8.995, 9.654, 8.192], [1.895, 2.107, 3.122], [2.583, 2.243, 8.664], [8.654, 0.119, 0.252], [1.059, 10.649, 6.78], [9.998, 6.826, 1.562], [5.927, 10.279, 1.237], [4.388, 3.683, 6.008], [0.073, 1.776, 1.479], [7.814, 5.401, 5.856], [3.834, 1.169, 2.026], [8.842, 1.103, 6.687], [0.361, 3.485, 9.554], [2.388, 4.821, 9.195], [2.395, 2.915, 0.52], [9.373, 3.537, 5.257]], "Si": [[6.098, 10.476, 7.709], [9.21, 10.347, 3.878], [4.87, 7.936, 9.312], [7.914, 4.059, 9.478], [0.499, 10.436, 5.28], [5.339, 6.02, 1.115], [10.174, 2.688, 8.406], [6.505, 8.339, 6.597], [5.193, 1.121, 1.083], [3.514, 2.143, 3.381], [2.908, 6.172, 9.984], [0.004, 4.401, 6.136], [9.839, 2.015, 5.825], [7.361, 3.582, 1.546], [2.188, 9.594, 7.385], [5.037, 2.179, 5.855], [5.935, 1.904, 9.035], [7.134, 6.428, 4.715], [3.547, 0.953, 8.871], [3.409, 10.276, 4.841], [8.683, 0.187, 9.241], [4.574, 7.55, 3.969], [1.003, 6.718, 1.552], [8.936, 7.749, 2.407], [8.656, 10.118, 6.638], [2.209, 9.128, 2.907], [1.951, 3.328, 9.672]], "Y": [[10.596, 3.374, 3.069], [2.513, 6.209, 6.85]]}}, "structure_relaxed_by_dft": {"cubic_cell_side_angstrom": 10.65, "positions_angstrom": {"Al": [[7.056, 1.805, 3.394], [1.915, 5.963, 3.795], [7.696, 10.027, 1.554], [7.549, 3.888, 4.75], [1.737, 1.148, 1.624], [9.529, 1.803, 0.279], [4.53, 4.691, 4.534], [8.567, 6.038, 7.473], [5.551, 8.48, 1.164], [2.426, 9.083, 10.542], [7.545, 6.583, 0.073], [2.897, 4.195, 1.679]], "N": [[3.952, 3.738, 3.097], [3.905, 9.1, 3.666], [8.418, 3.246, 0.225], [8.116, 5.719, 9.227], [9.635, 9.498, 5.372], [6.258, 2.209, 1.72], [1.571, 7.561, 2.902], [4.69, 1.348, 10.1], [1.774, 10.069, 4.273], [3.557, 6.297, 4.696], [2.637, 10.153, 8.915], [8.189, 3.359, 3.038], [3.993, 1.246, 4.777], [6.744, 5.117, 1.131], [6.529, 2.386, 5.097], [1.941, 9.974, 1.414], [4.948, 1.261, 7.567], [7.778, 0.165, 3.197], [3.717, 6.869, 8.678], [1.807, 7.222, 0.071], [1.082, 4.881, 4.99], [5.801, 7.113, 10.461], [0.282, 2.798, 6.86], [5.604, 8.831, 8.037], [1.384, 5.107, 2.11], [6.963, 9.974, 6.306], [9.944, 1.255, 9.224], [5.944, 7.583, 5.131], [7.683, 8.171, 1.295], [10.271, 1.081, 4.439], [7.06, 0.656, 8.839], [5.009, 7.13, 2.348]], "O": [[8.732, 3.435, 8.163], [6.244, 5.137, 4.139], [3.51, 9.795, 6.386], [9.687, 9.154, 2.8], [4.21, 8.885, 10.545], [3.848, 5.329, 0.55], [6.353, 3.444, 9.101], [8.323, 6.924, 3.711], [10.248, 5.556, 7.129], [1.638, 8.1, 7.138], [7.853, 7.559, 6.956], [8.973, 9.618, 8.19], [1.89, 2.121, 3.128], [2.578, 2.238, 8.631], [8.629, 0.119, 0.262], [1.061, 10.65, 6.761], [9.975, 6.815, 1.543], [5.907, 10.252, 1.241], [4.37, 3.684, 6.009], [0.077, 1.781, 1.49], [7.821, 5.387, 5.854], [3.817, 1.169, 2.036], [8.835, 1.08, 6.677], [0.359, 3.487, 9.527], [2.39, 4.807, 9.173], [2.393, 2.89, 0.515], [9.348, 3.518, 5.255]], "Si": [[6.091, 10.462, 7.688], [9.178, 10.319, 3.882], [4.854, 7.923, 9.288], [7.906, 4.057, 9.452], [0.496, 10.4, 5.268], [5.325, 6.0, 1.11], [10.164, 2.668, 8.383], [6.494, 8.328, 6.578], [5.177, 1.118, 1.09], [3.506, 2.153, 3.391], [2.899, 6.165, 9.955], [0.006, 4.374, 6.111], [9.823, 1.993, 5.808], [7.35, 3.569, 1.539], [2.178, 9.586, 7.371], [5.027, 2.183, 5.853], [5.923, 1.91, 9.022], [7.133, 6.421, 4.718], [3.544, 0.95, 8.853], [3.406, 10.259, 4.83], [8.67, 0.188, 9.229], [4.561, 7.538, 3.958], [1.002, 6.711, 1.533], [8.917, 7.736, 2.394], [8.644, 10.069, 6.628], [2.209, 9.115, 2.893], [1.946, 3.316, 9.647]], "Y": [[10.585, 3.397, 3.081], [2.453, 6.202, 6.853]]}}, "run_times": ["melt and quench on the learned potential PET-MAD-S 1.6, 6 runs (97 to 102 atoms): 6,736 to 10,661 s each on 4 vCPUs (AMD EPYC).", "r²SCAN+rVV10 relaxation in VASP, 6 runs (97 to 102 atoms): 197 to 523 s each on 16 vCPUs (AMD EPYC, Intel Xeon).", "r²SCAN response to a field in VASP, 4 runs (97 to 102 atoms): 548 to 1,116 s each on 16 vCPUs (AMD EPYC, Intel Xeon).", "r²SCAN+rVV10 force constants in VASP, 4 runs (97 to 102 atoms): 427 to 560 s each on 16 vCPUs (AMD EPYC, Intel Xeon).", "r²SCAN+rVV10 elastic constants in VASP, 6 runs (97 to 102 atoms): 579 to 969 s each on 16 vCPUs (AMD EPYC).", "HSE06 levels in VASP, 4 runs (97 to 102 atoms): 97 to 177 s each on 16 vCPUs (AMD EPYC).", "r²SCAN optical spectrum in VASP, 4 runs (97 to 102 atoms): 343 to 594 s each on 16 vCPUs (AMD EPYC, Intel Xeon)."]}